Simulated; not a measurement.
{"formula": "Ba2InOsO6", "space_group": "Fm-3m", "property": "magnetic ground state among collinear orders", "method": {"name": "r²SCAN", "program": "dft", "known_error": "On insulators without a U in our tests, it told rightly whether a magnet has a net moment or is an antiferromagnet in 124 of 135, missed measured ordered moments by 0.4 μB on average, and gave an order to 9 of 22 that really have none. Its competing phases and elements may have used one too. Put on one zero, their energies agreed within 0.13 meV per atom in nine of ten, but about one magnetic run in fifty ended in another state."}, "notes": ["The moments are spins alone, and a site's is that within a sphere whose radius is about 0.4 of its atom's shortest bond. That holds only a third to three quarters of a 4d or 5d ion's spin.", "The values with spin–orbit coupling rest on a further run, with no atom moved and the spins started along c. All the others leave it out.", "The magnetic orders were compared without spin–orbit coupling, which is strong on Os, and can change which is lowest."], "caution": "Some of these results are doubtful; see the notes after them.", "structure": {"cell": {"a": 8.237}, "sites": [["Ba", "8c", 0.25, 0.25, 0.25], ["In", "4a", 0, 0, 0], ["Os", "4b", 0.5, 0.5, 0.5], ["O", "24e", 0.2608, 0, 0]], "relaxed_in": "r²SCAN", "starting_structure": "a calculated one from the Materials Cloud three-dimensional crystals database, as copied in the data set Massive Atomic Diversity"}, "values": {"magnetic_order": "antiferromagnetic", "kind_of_order_is_decided_in_this_method": true, "net_moment_μB_per_formula_unit": 0.0, "site_moments_μB": {"Os": [1.36, -1.36], "O": [0.12, -0.12]}, "with_spin_orbit": {"sizes_of_spin_moments_μB": {"Os": 1.31}}, "without_it_on_the_same_k_points": {"sizes_of_spin_moments_μB": {"Os": 1.36}}, "list_of_orders": [{"order": "the ground state's order (spins opposed in 2/3 of the Os–Os pairs at 5.82 Å)", "energy_meV_per_magnetic_atom": -34}, {"order": "spins opposed in half of the Os–Os pairs at 5.82 Å", "energy_meV_per_magnetic_atom": -26}, {"order": "parallel spins", "energy_meV_per_magnetic_atom": 0}, {"order": "no moments", "energy_meV_per_magnetic_atom": 935}]}, "ground_state": {"method": "r²SCAN", "program": "dft", "energy_above_hull_meV_per_atom": 0}, "notes_on_the_results": {"notes": ["By their coarse meshes of k-points, the list's energies can be several meV off.", "Spins are opposed in 2/3 of the Os–Os pairs at 5.82 Å and in none at 8.24 Å. The spins form alternating (100) layers, 4.1 Å apart.", "This is the lowest state found from four collinear starts. The list's distances and energies, per Os, are from rougher runs with fewer k-points, on the structure relaxed from parallel spins. With the full k-points, and relaxed only where that promised a gain, this state lies 33 meV per Os below parallel spins. Relaxing this order promised next to no gain, so its structure is the one to which the parallel start relaxed. In the list, the state at +935 is a metal.", "Without a U, the gap in r²SCAN of a compound with moments on an open d shell can be several times too narrow."]}}